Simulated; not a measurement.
{"formula": "PrZn2Al2", "space_group": "I4/mmm", "property": "phonon spectrum", "method": {"name": "harmonic phonons by finite displacements in r²SCAN", "program": "Our DFT code for the forces and phonopy 4.13 for the interpolation, with our own scripts for the force constants and sums", "known_error": "In our tests on crystals that r²SCAN makes metals without moments, the entropy at 298 K was typically 2% from the measured one and at worst 13% too low (13 crystals), the highest optical frequency at Γ, without any longitudinal shift, typically 4% and at worst 14% (14), and the zone's boundary wasn't tested."}, "notes": ["The force constants are from frozen waves at 10 distinct wavevectors, on a superlattice that is at least 11 Å across.", "The electrons are smeared by 0.15 eV, which weakens any anomaly that comes from the Fermi surface.", "The sums over the modes are given whether or not the crystal survives to each temperature, and leave out anharmonicity, thermal expansion and the electrons' part.", "The sums also lack the part of the 4f electrons that are held in the core.", "The k-points can move a metal's low modes far: in our tests a denser mesh raised one by half in one metal, and made a large imaginary one real in another.", "An instability that the Fermi surface causes between the calculated wavevectors could be missed, as could a weak one to a uniform strain.", "The Debye temperature is that of a Debye spectrum with the same mean frequency, and can lie far from the usual one, which rests on the sound waves.", "The dispersion's lines are in the reciprocal axes of the conventional cell, and run from Γ up to the wave that doubles the primitive cell. A point with * is interpolated, which is least sure for the lowest branches, and can make a real mode imaginary.", "Wavevectors q are in the reciprocal axes of the conventional cell.", "Our tests of these vibrations against measurement had no crystal with a partly filled 4f shell in the core.", "The remaining notes are on the crystal's structure and ground state.", "Pr is calculated as trivalent, with its 4f electrons held in the core, so their moment and levels are left out. Its PAW file is pslibrary's, regenerated with an added f projector that was set by agreement with VASP."], "values": {"has_imaginary_modes": false, "highest_frequency_cm-1": 291, "optical_frequencies_at_gamma_cm-1": [93, 112, 112, 134, 134, 222, 236, 236, 247, 260, 274, 274], "frequencies_at_zone_boundary_cm-1": {"q = (0, 0, 1)": [85, 85, 96, 96, 100, 130, 130, 150, 178, 233, 233, 250, 269, 278, 278], "q = (1/2, 0, 1/2)": [91, 93, 104, 108, 116, 119, 144, 144, 193, 256, 257, 263, 265, 278, 285], "q = (1/2, 1/2, 0)": [92, 94, 107, 111, 119, 135, 162, 172, 181, 223, 224, 268, 269, 281, 290]}, "dispersion_cm-1": {"(ζ, 0, 0)": {"ζ = 0": [0, 0, 0, 93, 112, 112, 134, 134, 222, 236, 236, 247, 260, 274, 274], "ζ = 1/4*": [64, 65, 91, 94, 110, 130, 130, 133, 206, 244, 245, 261, 266, 274, 277], "ζ = 1/2": [84, 106, 108, 108, 115, 118, 137, 148, 194, 253, 258, 264, 265, 277, 286], "ζ = 3/4*": [78, 93, 97, 101, 126, 128, 138, 148, 185, 234, 243, 263, 267, 276, 286], "ζ = 1": [85, 85, 96, 96, 100, 130, 130, 150, 178, 233, 233, 250, 269, 278, 278]}, "(ζ, ζ, 0)": {"ζ = 0": [0, 0, 0, 93, 112, 112, 134, 134, 222, 236, 236, 247, 260, 274, 274], "ζ = 1/8*": [41, 47, 72, 95, 116, 118, 131, 135, 214, 229, 251, 256, 262, 272, 276], "ζ = 1/4": [72, 82, 98, 117, 121, 133, 133, 136, 202, 224, 261, 266, 266, 272, 279], "ζ = 3/8*": [89, 93, 102, 113, 121, 136, 151, 160, 189, 224, 238, 268, 269, 281, 286], "ζ = 1/2": [92, 94, 107, 111, 119, 135, 162, 172, 181, 223, 224, 268, 269, 281, 290]}, "(0, 0, ζ)": {"ζ = 0": [0, 0, 0, 93, 112, 112, 134, 134, 222, 236, 236, 247, 260, 274, 274], "ζ = 1/4*": [27, 27, 37, 104, 111, 111, 134, 134, 218, 235, 235, 248, 262, 276, 276], "ζ = 1/2": [52, 52, 69, 108, 108, 125, 133, 133, 206, 234, 234, 249, 266, 278, 278], "ζ = 3/4*": [73, 73, 92, 102, 102, 131, 131, 141, 189, 234, 234, 250, 269, 278, 278], "ζ = 1": [85, 85, 96, 96, 100, 130, 130, 150, 178, 233, 233, 250, 269, 278, 278]}}, "density_of_states": {"bin_width_cm-1": 20, "percent_of_modes": [0, 0, 1, 4, 10, 17, 13, 8, 1, 6, 1, 7, 7, 20, 6]}, "mean_frequency_cm-1": 178, "mean_frequency_by_element_cm-1": {"Pr": 109, "Zn": 151, "Al": 240}, "debye_temperature_of_the_mean_frequency_K": 342, "widest_gap_cm-1": 6, "branch_groups": [{"branches": 8, "range_cm-1": [0, 172], "kinetic_energy_percent": {"Zn": 54, "Pr": 37}}, {"branches": 7, "range_cm-1": [178, 291], "kinetic_energy_percent": {"Al": 75, "Zn": 24}}], "zero_point_energy_meV_per_atom": 33.2, "vibrational_free_energy_meV_per_atom": {"50 K": 33, "100 K": 29, "200 K": 12, "298 K": -16, "600 K": -146, "1000 K": -376}, "vibrational_entropy_J_per_K_mol_atoms": {"50 K": 2.8, "100 K": 10.2, "200 K": 23.0, "298 K": 32.0, "600 K": 48.8, "1000 K": 61.4}, "isochoric_heat_capacity_J_per_K_mol_atoms": {"50 K": 6.5, "100 K": 15.0, "200 K": 21.5, "298 K": 23.2, "600 K": 24.5, "1000 K": 24.8}, "isochoric_specific_heat_at_298_K_J_per_g_K": 0.357, "mean_on_site_force_constant_N_per_m": {"Pr": 104, "Zn": 102, "Al": 96}, "rms_displacement_along_one_axis_at_298_K_Å": {"Pr": 0.075, "Zn": 0.089, "Al": 0.087}, "rms_displacement_along_one_axis_at_0_K_Å": {"Pr": 0.034, "Zn": 0.045, "Al": 0.054}, "rms_displacement_by_axis_at_298_K_Å": {"Pr": {"c": 0.082, "perpendicular to c": 0.071}, "Zn": {"c": 0.087, "perpendicular to c": 0.089}, "Al": {"c": 0.086, "perpendicular to c": 0.088}}}, "structure": {"cell": {"a": 4.201, "c": 10.891}, "sites": [["Pr", "2a", 0, 0, 0], ["Zn", "4e", 0, 0, 0.3878], ["Al", "4d", 0, 0.5, 0.25]], "relaxed_in": "r²SCAN", "starting_structure": "a measured one from the Crystallography Open Database"}, "ground_state": {"method": "r²SCAN", "program": "our DFT code", "energy_above_hull_meV_per_atom": 0, "magnetic_order_without_4f_moments": "none"}, "notes_on_the_results": {"notes": ["The zone's boundary is listed only where a wave doubles the cell. The softest mode there has 49% of its kinetic energy on Pr and 47% on Zn, and moves the atoms mostly perpendicular to c."]}, "run_times": {"this_property": ["Our DFT code, r²SCAN single point (5 atoms, 1,152 k-points): 16 s on 4 vCPUs (Intel Xeon).", "Our DFT code, r²SCAN single point, 35 runs: from 13 s (5 atoms, 1,152 k-points) to 90 s (20 atoms, 288 k-points) on 16 vCPUs, summing to 27 min.", "phonopy, phonon spectrum and thermal properties from given force constants (5 atoms): 2 s on 4 vCPUs (Intel Xeon).", "phonopy, phonon density of states from given force constants (5 atoms): 2 s on 4 vCPUs (Intel Xeon).", "phonopy, phonon dispersion from given force constants (5 atoms): 2 s on 4 vCPUs (Intel Xeon).", "Together these used 7.2 vCPU-hours."]}}